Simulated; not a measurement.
{"formula": "La2Zr2O7", "space_group": "Fd-3m", "property": "relaxed structure and formation energy", "method": {"name": "r²SCAN", "program": "dft", "known_error": "On oxides and halides in our tests, it missed measured formation enthalpies by 0.07 eV per atom and volumes by 1% on average. Its competing phases and elements may have used one too. Put on one zero, their energies agreed within 0.13 meV per atom in nine of ten, but about one magnetic run in fifty ended in another state."}, "notes": ["A learned potential took the relaxation's first steps, and DFT finished it. No distortion of lower symmetry was looked for, except any that an order of spins or orbitals brings, so the crystal may be unstable against one.", "The hull is built from a list of measured and predicted phases of these elements, in the same method. Most of those were relaxed by a learned potential and then loosely by DFT, which in a few left the potential's cell as it was.", "In our tests the cohesive energies of 22 transition metals missed by 0.4 eV per atom on average, and a compound carries its elements' errors in proportion.", "A label such as O1 counts that element's sites, in the structure's order.", "The formation energy is relative to double hcp La, ω-Zr (lower in r²SCAN than its usual form) and O₂ molecules.", "The gap in r²SCAN is typically 20 to 30% too narrow, by our tests."], "values": {"formation_energy_eV_per_atom": -3.801, "energy_above_hull_meV_per_atom": 0, "cohesive_energy_eV_per_atom": 7.36, "band_gap_eV": 4.56, "gap_is_direct": true, "least_direct_gap_eV": 4.56, "density_g_per_cm3": 6.01, "volume_Å3_per_atom": 14.37, "magnetic_order": "none", "dimensions_of_bonding": 3, "is_polar": false, "nearest_neighbours_Å": {"Zr–O": 2.11, "La–O": 2.34}, "neighbours": {"La": "8 O (2 at 2.34 and 6 at 2.64 Å, the nearest two 180° apart)", "Zr": "6 O at 2.11 Å [ZrO₆ octahedron, angles 83 to 97°]", "O1": "4 La at 2.34 Å", "O2": "2 Zr at 2.11 Å (130° apart) and 2 La at 2.64 Å"}, "shortest_distances_of_other_pairs_Å": {"La–La": 3.82, "La–Zr": 3.82, "Zr–Zr": 3.82}, "lowest_mixture_of_other_formulas": [{"formula": "La4Zr3O12", "space_group": "P-1", "share_of_atoms": 0.864, "formation_energy_eV_per_atom": -3.744, "structure_is_by_analogy": true}, {"formula": "ZrO2", "space_group": "P2_1/c", "share_of_atoms": 0.136, "formation_energy_eV_per_atom": -3.742, "structure_is_from": "the Materials Project"}], "energy_above_that_mixture_meV_per_atom": -57}, "measured": ["Measured at an unlisted temperature: a = 10.786 Å (Deiseroth and Müller-Buschbaum, Zeitschrift für anorganische und allgemeine Chemie, 1970; COD 2002248). The relaxed volume is 0.8% larger. In the measured cell, the relaxed fractional coordinates put every atom within 0.02 Å of its measured place.", "The measured enthalpy of formation is −3.865 eV per atom, at 298 K, by oxide melt solution calorimetry, taken here to be of the form with space group Fd-3m (Radha et al., 2009).", "The measured bulk modulus is 168 GPa, from a fit below 5.5 GPa, at room temperature, by x-ray diffraction under pressure, on a powder (Niu et al., 2019).", "The measured isotropic Young's modulus is 236.2 GPa, corrected for porosity, from pulse-echo speeds of sound, on a polycrystal (Wright et al., arXiv:1912.11734, 2019).", "The measured melting point is 2568 K, by differential thermal analysis (Radha et al., 2009).", "The measured thermal conductivity of the lattice is 2.14 W/(m K), corrected for porosity, at room temperature, by laser flash analysis, on a polycrystal (Wright et al., arXiv:1912.11734, 2019).", "A measured enthalpy of formation is usually for about 298 K, and from the elements in their standard states. It includes zero-point motion and the heat that the compound and its elements take up from 0 K, which a calculated formation energy leaves out.", "Measured: density 6.0941 g/cm³ (pyrochlore, ceramic, theoretical density from XRD cell, X-ray lattice parameter).", "Measured: density 6.07 g/cm³ (pyrochlore, single crystal, X-ray density, X-ray diffraction).", "Measured: formation enthalpy -4102 kJ/mol, or -3.865 eV/atom (powder, 298 K, high-temperature oxide melt drop solution calorimetry).", "Measured: formation enthalpy -4102 kJ/mol (powder, 298 K, high-temperature oxide melt drop solution calorimetry).", "Measured: volume 14.35 Å³/atom (diffraction).", "Measured: volume 14.26 Å³/atom (diffraction)."], "structure": {"origin_choice": 2, "cell": {"a": 10.814}, "sites": [["La", "16c", 0, 0, 0], ["Zr", "16d", 0.5, 0.5, 0.5], ["O", "8a", 0.125, 0.125, 0.125], ["O", "48f", 0.4184, 0.125, 0.125]], "relaxed_in": "r²SCAN", "before_relaxation": {"source": "a measured one from the Crystallography Open Database", "space_group": "Fd-3m", "origin_choice": 2, "cell": {"a": 10.786}, "sites": [["La", "16c", 0, 0, 0], ["Zr", "16d", 0.5, 0.5, 0.5], ["O", "8a", 0.125, 0.125, 0.125], ["O", "48f", 0.42, 0.125, 0.125]]}}, "notes_on_the_results": {"notes": ["Through its 8 O, La shares edges with 6 La and 6 Zr. Through its 6 O, Zr shares edges with 6 La, and corners with 6 Zr (Zr–O–Zr 130°).", "Learned potentials relaxed some other structures of this formula and put them higher, and DFT didn't calculate them, so one may still be lower. Of those with another symmetry than this one, the nearest are in space groups Cmc2_1 and Pmma, and are estimated to lie about 70 and 295 meV per atom higher.", "The relaxed crystal is itself among the listed phases, one from the Materials Project, and the Materials Project or the COD lists a sample in its space group.", "No moments survive from a start with parallel spins.", "The band gap is direct, at Γ."]}, "run_times": {"relaxation_and_ground_state": ["r²SCAN single point, 2 runs (22 atoms): 7 s (3×3×3 k-mesh, spin-polarised) and 15 s (5×5×5 k-mesh) on 4 vCPUs (Intel Xeon).", "r²SCAN relaxation (22 atoms, 3×3×3 k-mesh, 5 steps): 6 s on 4 vCPUs (AMD EPYC 9R45).", "r²SCAN single point with band energies, 2 runs (22 atoms, 3×3×3 k-mesh): 4 s (bands at 5 k-points) and 16 s (bands at 20 k-points) on 4 vCPUs.", "Together these used 3.2 vCPU-minutes."]}}